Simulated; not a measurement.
{"formula": "MgZn7Se8", "space_group": "F-43m", "property": "a dopant's or impurity's charge states, levels and formation energy", "of": {"defect": "Y on Zn's site", "site": ["Zn", "4b", 0.5, 0.5, 0.5]}, "series": ["Guests on Zn's site in MgZn7Se8 (F-43m)", "Y on Zn's site in different crystals"], "results": {"r²SCAN": {"method": {"name": "r²SCAN supercell at one k-point, searched from several starting structures in PBEsol, corrected for its size, and set against HSE06's band edges, with the energies of the states that are stable or nearly so from a larger supercell of 128 atoms", "program": "VASP 6.6.1 for the supercells and the alignment of the band edges, and our DFT code for the host's permittivities, gap in HSE06 and competing phases, with our own scripts for the search, the relaxations and the size correction", "known_error": "As it's run here, 16 levels of single donors were 0.12 eV from measured ones on average, or 39% of their mean depth. It gave no value for 4 more, which may be the harder ones. The tests of the method as it's run here weren't blind: the calculation, and our rules for which values count, were refined after results on those cases had been seen, though nothing was fitted to them. With earlier builds and no larger supercell, a blind test missed our pass mark on 20 donors, whose depths were 0.15 eV from measured ones on average (75% of the mean depth). Formation energies were checked only for 8 interstitial 3d metals in Si, and were 0.43 eV (16%) from measured ones on average, and mostly too low.", "formation_energies": "They are VASP's, all raised by 0.02 eV, which is our DFT code's difference from it on single points at a charge of +1, each with its own elements. That is because VASP's PAW files here are lighter."}, "values": {"host_band_gap_in_HSE06_eV": 2.5, "stable_charges": [1, 0], "transition_levels": [{"charges": "+1/0", "rests_on": "a hydrogen-like model with r²SCAN's band mass", "above_valence_band_eV": 2.47, "below_conduction_band_eV": 0.02, "kind": "shallow donor"}], "formation_energy_with_fermi_level_at_valence_band_top_eV": {"+1": -0.35, "0": 2.12, "-1": 5.22}, "formation_energy_with_fermi_level_in_mid_gap_eV": 0.9, "growth_for_these_energies": {"favours_the_defect": "most", "chemical_potentials_from_elements_at_0_K_eV": {"Y": -2.95, "Zn": 0.0}, "in_equilibrium_with": ["the phases into which the crystal would decompose, in its place", "elemental Zn", "solid ZnSe from the Materials Project", "solid Y₂Se₃ from the Materials Project"]}}, "bader_charges": {"method": "Bader's partition of r²SCAN's density in our DFT code, on VASP's structures and spins, in units of e. They are usually much smaller than formal charges.", "by_the_cell's_charge": {"+1": {"guest": 1.94, "atom_that_it_replaces": 0.84, "nearest_neighbours": [{"element": "Se", "count": 4, "mean_charge": -1.0, "in_the_perfect_crystal": -0.84}]}}}, "second_code": {"method": "Our DFT code repeated the stable states in r²SCAN as single points on VASP's structures and spins, with its own PAW files and its own energies of the elements. It then searched each for a lower electronic state, with the spin free and the atoms held. The structures, the band edges, any change in a larger supercell and any hydrogen-like estimate are taken from the first calculation, so those aren't checked.", "formation_energy_from_the_elements_in_mid_gap": {"VASP_eV": -2.07, "dft_eV": -2.05, "difference_as_percent": 1.1}, "search_by_charge": {"+1": "It found no state more than 0.05 eV lower."}}}, "HSE06": {"method": {"name": "HSE06 supercell at one k-point, with the atoms relaxed from where r²SCAN left them after a search in PBEsol, and corrected for its size, with r²SCAN's changes of energy in a larger supercell of 128 atoms", "program": "Our DFT code, after the semilocal runs in VASP 6.6.1, with our own scripts for the search, the relaxations and the size correction", "known_error": "As it's run here, 19 levels of single donors were 0.10 eV from measured ones on average, or 32% of their mean depth. It gave no value for 1 more, which may be the harder ones. The tests of the method as it's run here weren't blind: the calculation, and our rules for which values count, were refined after results on those cases had been seen, though nothing was fitted to them. With an earlier build of VASP, no larger supercell and the atoms held, a blind test missed our pass mark on 20 donors, whose depths were 0.13 eV from measured ones on average (59% of the mean depth)."}, "values": {"host_band_gap_eV": 2.5, "stable_charges": [1, 0], "transition_levels": [{"charges": "+1/0", "rests_on": "a hydrogen-like model with r²SCAN's band mass", "above_valence_band_eV": 2.47, "below_conduction_band_eV": 0.02, "kind": "shallow donor"}]}}, "DD-RSH-CAM": {"method": {"name": "DD-RSH-CAM supercell at one k-point, with the atoms relaxed from where r²SCAN left them after a search in PBEsol, and corrected for its size, with r²SCAN's changes of energy in a larger supercell of 128 atoms", "program": "Our DFT code, after the semilocal runs in VASP 6.6.1, with our own scripts for the search, the relaxations and the size correction", "known_error": "As it's run here, 20 levels of single donors were 0.15 eV from measured ones on average, or 50% of their mean depth, and mostly too deep. The tests of the method as it's run here weren't blind: the calculation, and our rules for which values count, were refined after results on those cases had been seen, though nothing was fitted to them. With an earlier build of VASP, no larger supercell and the atoms held, a blind test missed our pass mark on 17 donors, whose depths were 0.19 eV from measured ones on average (79% of the mean depth)."}, "values": {"host_band_gap_eV": 3.2, "stable_charges": [1, 0], "transition_levels": [{"charges": "+1/0", "rests_on": "a hydrogen-like model with r²SCAN's band mass", "above_valence_band_eV": 3.18, "below_conduction_band_eV": 0.02, "kind": "shallow donor"}]}}}, "agreement": "The functionals r²SCAN, HSE06 and DD-RSH-CAM agree that this defect can turn positive (a donor level), and that it is stable at a charge of +1 and 0. A level counts here however deep it is, and needn't dope the crystal. The one level that can be compared is (+1/0): r²SCAN, HSE06 and DD-RSH-CAM make it shallow by the same hydrogen-like model, and differ by under 1% of the gap. These results aren't independent: the hybrids start from r²SCAN's structures and spins, or from each other's, and try no other charge, and r²SCAN takes HSE06's band edges.", "formation_energy_from_the_elements_in_mid_gap": {"about": "The guest comes from its element at 0 K, and any atom that it replaces returns to its own, so no compound limits their chemical potentials. The Fermi level is in the middle of HSE06's gap, and each method has its own lowest charge there. The elements have r²SCAN's structures and magnetic orders in each method, but for weak moments and moves worth under 0.05 eV, and any change that r²SCAN found in a larger supercell is added in each. Unless it's noted otherwise, the r²SCAN and rev-vdW-DF2 values are VASP's, shifted by our DFT code's difference from it on single points in r²SCAN. The HSE06 value comes from the same code and supercells as its levels, with no dispersion forces. The rev-vdW-DF2 value comes from single points in VASP on r²SCAN's structures and spins, at each charge within 0.5 eV of the lowest in r²SCAN. HSE06's and rev-vdW-DF2's formation energies haven't been checked against measurements. HSE06's value rests on elemental Y, and a hybrid is poorly suited to a metal with partly filled d bands.", "r²SCAN": {"program": "VASP, shifted towards our DFT code", "charge": 1, "energy_eV": -2.05}, "HSE06": {"program": "our DFT code", "charge": 1, "energy_eV": -1.91, "by_charge_with_fermi_level_at_valence_band_top_eV": {"+1": -3.15}}, "rev-vdW-DF2": {"program": "VASP, shifted towards our DFT code", "charge": 1, "energy_eV": -1.69}, "agreement": {"on_the_sign": "they agree", "spread_eV": 0.36, "spread_as_percent_of_the_mean_size": 19}}, "explaining_quantities": {"about": "These are for the first supercell, and the charges that came out stable, except those whose energy is only an estimate. Each functional relaxes from the last one's structure, and stops once it's predicted to gain under 8 meV more (16 in r²SCAN, after its first step), so distances may be a few hundredths of an Å off its own minimum, or still the last one's. One k-point can split bonds that should be equal, by as much as 6% for a soft centre in a narrow gap, and so a splitting of that size doesn't show a real distortion. A guest's move off its site may be false too. Orbitals are Kohn–Sham ones at the supercell's one k-point, which misses the band edges, and count from that functional's own valence-band top with no correction for the cell's charge, so they aren't transition levels. The nearest atoms needn't all be bonded.", "host_band_edges_on_r²SCAN's_structure_with_the_mean_potentials_aligned": {"r²SCAN": {"valence_band_top_eV": 0.0, "conduction_band_bottom_eV": 1.95}, "HSE06": {"valence_band_top_eV": -0.34, "conduction_band_bottom_eV": 2.16}}, "host_static_permittivity_in_r²SCAN_principal_values": [9.2, 9.2, 9.2], "r²SCAN": {"moments_and_shares": "within VASP's atomic spheres", "nearest_atoms_of_the_replaced_atom_Å": {"Se": [2.47, 2.47, 2.47, 2.47]}, "by_charge": {"+1": {"no_atom_moved_in_this_functional": true, "nearest_atoms_Å": {"Se": [2.7, 2.7, 2.7, 2.72]}, "guest_off_its_site_Å": 0.05, "largest_move_of_a_host_atom_Å": 0.25, "the_cell's_moment_μB": 0, "highest_filled_orbital": {"eV": -0.21, "percent_on_the_guest": 1}, "lowest_empty_orbital": {"eV": 2.77, "percent_on_the_guest": 3}}}}, "HSE06": {"moments_and_shares": "Hirshfeld's and Voronoi's, in our DFT code", "nearest_atoms_of_the_replaced_atom_Å": {"Se": [2.47, 2.47, 2.47, 2.47]}, "by_charge": {"+1": {"nearest_atoms_Å": {"Se": [2.69, 2.69, 2.69, 2.69]}, "guest_off_its_site_Å": 0.04, "largest_move_of_a_host_atom_Å": 0.23, "the_cell's_moment_μB": 0, "highest_filled_orbital": {"eV": -0.23, "percent_on_the_guest": 1}, "lowest_empty_orbital": {"eV": 3.34, "percent_on_the_guest": 2}}}}, "DD-RSH-CAM": {"moments_and_shares": "Hirshfeld's and Voronoi's, in our DFT code", "nearest_atoms_of_the_replaced_atom_Å": {"Se": [2.47, 2.47, 2.47, 2.47]}, "by_charge": {"+1": {"nearest_atoms_Å": {"Se": [2.69, 2.69, 2.69, 2.7]}, "guest_off_its_site_Å": 0.04, "largest_move_of_a_host_atom_Å": 0.23, "the_cell's_moment_μB": 0, "highest_filled_orbital": {"eV": -0.24, "percent_on_the_guest": 1}, "lowest_empty_orbital": {"eV": 4.01, "percent_on_the_guest": 3}}}}}, "structure": {"host": {"relaxed_in": "r²SCAN", "relaxed_by": "our DFT code", "cell": {"a": 11.404}, "sites": [["Mg", "4a", 0, 0, 0], ["Zn", "4b", 0.5, 0.5, 0.5], ["Zn", "24g", 0.0001, 0.25, 0.25], ["Se", "16e", 0.128, 0.128, 0.128], ["Se", "16e", 0.6251, 0.6251, 0.6251]], "starting_structure": "an ordered model of a disordered alloy, made by putting other elements into a structure from the Materials Project or the Crystallography Open Database and relaxing it with the learned potential PET-OMat"}, "defect_in_r²SCAN": {"supercell_vectors_Å": [[0.0, 11.404, 0.0], [-11.404, 0.0, 0.0], [0.0, 0.0, 11.404]], "the_16_nearest_atoms_from_the_guest_by_charge_Å": {"+1": [["Se", 1.54, 1.54, 1.61], ["Se", -1.6, 1.54, -1.54], ["Se", 1.54, -1.6, -1.54], ["Se", -1.57, -1.57, 1.57], ["Zn", -0.01, 2.89, -2.89], ["Zn", 2.89, 2.89, 0.01], ["Zn", 2.89, -0.01, -2.89], ["Zn", -0.06, -2.95, -2.89], ["Zn", -0.06, 2.89, 2.95], ["Zn", -2.95, -0.06, -2.89], ["Zn", -2.95, 2.89, 0.06], ["Zn", 2.89, -0.06, 2.95], ["Zn", 2.89, -2.95, 0.06], ["Zn", -2.94, -0.01, 2.94], ["Zn", 0.0, -2.94, 2.94], ["Zn", -2.94, -2.95, 0.0]]}}}, "notes": {"on all the methods": ["Charges from +1 to −1 were calculated, in a supercell of 64 atoms whose images lie 11.4 Å apart. There, at one mean-value k-point, away from Γ, VASP relaxed 27 defect structures with PBEsol, and then, with r²SCAN, the best at each charge that the defect held. A relaxation stops, often at its first step in the second functional, once it is predicted to gain under 4 meV more in the first or 8 meV in the second (16 after its first step), and that gain is counted. One that runs out of steps may have up to 50 meV left. The size correction (after Kumagai and Oba) uses a static permittivity of 9.2. Of the structures in PBEsol, 4 began from random distortions on the reported site, at a charge of +1. Where PBEsol left other forms near the best there, the lowest few were relaxed in r²SCAN too. Last, two in PBEsol began from the best structure of a nearby charge. That stage found no clearly lower state that is counted. Each of two sites of Zn had its own search through the charges. The numbers here are for the site Zn1, on which the defect costs least in r²SCAN, to within 0.05 eV, at a charge of +1.", "At a charge of −1 the extra electrons spread widely from each of the search's usual starting structures that settled in PBEsol, whose conduction band lies too low. So three distorted starting structures were relaxed again at a k-point where that band lies 0.82 eV higher. The lowest structure that kept those electrons localised was relaxed in r²SCAN at the usual k-point, and kept them there too.", "The levels on the other site are only for information, and are from r²SCAN's energies in the first supercell, counted from HSE06's valence-band top. On Zn2 it costs 0.08 eV more in mid-gap, and has (+1/0) shallow, about 0.023 eV from the conduction-band bottom by a hydrogen-like model.", "Only the nearest neighbours are listed, so longer bonds may be left out.", "An element's sites are numbered in the order in which the structure lists them.", "Every value leaves out spin–orbit coupling, which in r²SCAN narrows the host's gap by 0.12 eV (6%).", "The host was relaxed with its symmetry kept. On a coarser k-mesh that both codes took, VASP's gap with the supercell's PAW files differs from our DFT code's in HSE06 by −0.019 eV (−0.7%), and in DD-RSH-CAM by −0.023 eV (−0.7%).", "DD-RSH-CAM's share of exact exchange comes from the electronic permittivity in r²SCAN, and wasn't made self-consistent. Fitted to the screening in the random-phase approximation on r²SCAN's bands, its inverse range is 1.22 Å⁻¹.", "The search can still miss a lower structure. In 91 settled defects of a random sample, twelve further random starting structures at each charge that they held lowered the least energy at some Fermi level by over 0.1 eV in 11, in r²SCAN's first supercell. The median of those falls was 0.4 eV (17% of the gap), and the largest 1.9 eV. Counting unstable charges too, 27 of 424 states fell by over 0.1 eV. This record's values include no such further random structures.", "To scale any error here, 0.1 eV is 4% of this crystal's gap in HSE06. The tests and other runs of ours that the methods' notes cite mostly used earlier builds of the programs."], "on r²SCAN": ["Aligned by the mean electrostatic potential, HSE06's valence-band top lies 0.34 eV below r²SCAN's, and its conduction-band bottom 0.20 eV above r²SCAN's, whose gap is 1.95 eV with the supercell's settings. Unless it is said below, a deep level stays put while those edges move, so its depth changes by that edge's shift.", "With r²SCAN, VASP also relaxed the states that are stable or nearly so in a larger supercell, of 128 atoms whose images lie 16.1 Å apart, and corrected them likewise. That changed their energies by 0.00 eV at +1. The results include those changes, while the structures are the first cell's. Any other charge takes the change of the nearest one that was repeated. Counting from the valence-band top, the first cell alone gave (+1/0) shallow, about 0.023 eV from the conduction-band bottom by a hydrogen-like model.", "The level (+1/0) is shallow: no deeper state of its electron was found by a search that began in PBEsol, and a hydrogen-like model with a calculated band mass of 0.14 free-electron masses binds it by roughly 0.023 eV. No negative state was found to be stable in the gap (though the crossing (+1/−1) lies only 0.29 eV inside the conduction band).", "At a charge of +1, it has 4 Se at 2.71 Å, where Zn had 4 Se at 2.47 Å.", "At a charge of −1 it or the atoms near it can rearrange, but the best such structure that was found misses being stable by 0.61 eV where it comes nearest: it has 4 Se at 2.72 to 2.84 Å and 2 Zn at 2.96 to 3.17 Å, where Zn had 4 Se at 2.47 Å, and one Zn atom has moved 1.2 Å towards the defect's site.", "These energies put the crystal 8 meV per atom above its competing phases of other formulas, which is within the functional's error, so it is taken as level with them, which narrows the chemical potentials' range or fixes them.", "With the Fermi level less than 0.35 eV above the valence-band top its energy is below zero, so it would form until it had pushed the Fermi level back.", "HSE06 often makes so wide a gap too narrow, by a few tenths of an eV or, in the widest, by over 2 eV, so levels may lie further from one edge or both than is given, and one just inside the true gap may be missed. The edges' error also passes into the formation energies of charged states, and of those with a shallow or localised carrier.", "The chemical potentials rest on energies at 0 K in r²SCAN, by our DFT code, of the elements, the host and any competing phases, each relaxed within its symmetry and searched for lower magnetic states in small cells. Those phases were picked from lists of known and predicted crystals by earlier calculations and learned potentials' estimates, so one may have been missed. Unmeasured cells that seem to be only the host with a little of the guest weren't counted."], "on HSE06": ["Our DFT code then relaxed the perfect cell and three of the defect's structures in HSE06, on the same lattice. The perfect cell's atoms hardly moved. The valence-band top and the gap of 2.50 eV are HSE06's by our DFT code for the crystal's own cell, whose atoms were relaxed likewise, but on a k-mesh and with its symmetry kept. That hardly changed the gap.", "At each structure's end our DFT code searched for a lower electronic state, with the net spin free. The atoms were held in that search, so it can miss a state that is lower only once they have moved. For the states that count it found none more than 0.03 eV lower.", "With r²SCAN, VASP also relaxed the states that are stable or nearly so in a larger supercell, of 128 atoms whose images lie 16.1 Å apart, and corrected them likewise. That changed their energies by 0.00 eV at +1. HSE06 wasn't run in that cell, and its energies at those charges are given the same changes. Any other charge takes the change of the nearest one that was repeated.", "As the Fermi level rises through the gap, the defect's charge goes from +1 to 0. (+1/0) is shallow: no deeper state of its electron was found, and a hydrogen-like model with a calculated band mass of 0.14 free-electron masses binds it by roughly 0.023 eV. No negative state was found to be stable in the gap (though the crossing (+1/−1) lies only 0.40 eV inside the conduction band).", "Counting from the valence-band top, the study from r²SCAN's energies, in the same gap, has (+1/0) shallow, about 0.023 eV from the conduction-band bottom by a hydrogen-like model.", "At a charge of +1, it has 4 Se at 2.69 Å, where Zn had 4 Se at 2.47 Å.", "In HSE06 some of the charge is in a band at a charge of 0, so that state is left out.", "The defect's own relaxation in HSE06 gained 0.00 eV at +1 and 0.03 eV at −1.", "These further numbers aren't settled. A state at a charge of 0 isn't counted, since some of the charge is in a band. If it is counted, then by HSE06's own states, at +1, 0 and −1, (+1/0) lies 0.62 eV inside the conduction band. The energy of so spread an electron depends on the cell. At its one k-point, the perfect crystal's lowest empty level lies 0.86 eV above the conduction-band bottom, and the electron gains up to 0.09 eV by exchange with itself.", "A shallow level's depth isn't the hybrid's own, since the model takes the mass and permittivity that the study in r²SCAN used. HSE06 often makes so wide a gap too narrow, by a few tenths of an eV or, in the widest, by over 2 eV, so levels may lie further from one edge or both than is given, and one just inside the true gap may be missed."], "on DD-RSH-CAM": ["Our DFT code then relaxed the perfect cell and three of the defect's structures in DD-RSH-CAM, on the same lattice. The perfect cell's atoms moved by up to 0.01 Å, which gained 0.02 eV, and the defect's structures were given the same moves beforehand. The valence-band top and the gap of 3.20 eV are DD-RSH-CAM's by our DFT code for the crystal's own cell, whose atoms were relaxed likewise, but on a k-mesh and with its symmetry kept. That hardly changed the gap. DD-RSH-CAM's share of exact exchange falls from 100% at short range to 16% at long range, which is the inverse of the crystal's electronic permittivity, and is half way between at 0.4 Å.", "At each structure's end our DFT code searched for a lower electronic state, with the net spin free. The atoms were held in that search, so it can miss a state that is lower only once they have moved. For the states that count it found none more than 0.03 eV lower.", "With r²SCAN, VASP also relaxed the states that are stable or nearly so in a larger supercell, of 128 atoms whose images lie 16.1 Å apart, and corrected them likewise. That changed their energies by 0.00 eV at +1. DD-RSH-CAM wasn't run in that cell, and its energies at those charges are given the same changes. Any other charge takes the change of the nearest one that was repeated.", "As the Fermi level rises through the gap, the defect's charge goes from +1 to 0. (+1/0) is shallow: no deeper state of its electron was found, and a hydrogen-like model with a calculated band mass of 0.14 free-electron masses binds it by roughly 0.023 eV. No negative state was found to be stable in the gap (though the crossing (+1/−1) lies only 0.14 eV inside the conduction band).", "Counting from the valence-band top, the study from r²SCAN's energies, in HSE06's gap of 2.5 eV, has (+1/0) shallow, about 0.023 eV from the conduction-band bottom by a hydrogen-like model.", "At a charge of +1, it has 4 Se at 2.69 Å, where Zn had 4 Se at 2.47 Å.", "At a charge of −1 it can rearrange, but the best such structure that was found misses being stable by 0.31 eV where it comes nearest: it has 4 Se at 2.69 to 2.83 Å and 2 Zn at 3.00 to 3.17 Å, where Zn had 4 Se at 2.47 Å, and one Zn atom has moved 1.1 Å towards the defect's site.", "In DD-RSH-CAM some of the charge is in a band at a charge of 0, so that state is left out.", "The defect's own relaxation in DD-RSH-CAM gained 0.01 eV at +1 and 0.06 eV at −1.", "These further numbers aren't settled. A state at a charge of 0 isn't counted, since some of the charge is in a band. If it is counted, then by DD-RSH-CAM's own states, at +1, 0 and −1, (+1/0) lies 0.41 eV inside the conduction band. The energy of so spread an electron depends on the cell. At its one k-point, the perfect crystal's lowest empty level lies 0.85 eV above the conduction-band bottom, and the electron gains up to 0.26 eV by exchange with itself.", "A shallow level's depth isn't the hybrid's own, since the model takes the mass and permittivity that the study in r²SCAN used."]}, "run_times": ["HSE06 single point, with a search for lower states, in our DFT code (64 atoms): 235 s on 8 vCPUs (AMD EPYC).", "HSE06 relaxation, with a search for lower states, in our DFT code, 4 runs (64 atoms): 91 to 435 s each on 8 vCPUs (AMD EPYC, Intel Xeon).", "HSE06 band edges of the host in our DFT code (16 atoms): 20 s on 16 vCPUs (AMD EPYC).", "HSE06 relaxation of the host's own cell in our DFT code (16 atoms): 105 s on 8 vCPUs (Intel Xeon).", "HSE06 band edges of the host in our DFT code (16 atoms): 64 s on 8 vCPUs (AMD EPYC).", "DD-RSH-CAM single point, with a search for lower states, in our DFT code (64 atoms): 280 s on 8 vCPUs (AMD EPYC).", "DD-RSH-CAM relaxation, with a search for lower states, in our DFT code, 4 runs (64 atoms): 210 to 969 s each on 8 vCPUs (AMD EPYC).", "DD-RSH-CAM band edges of the host in our DFT code (16 atoms): 48 s on 16 vCPUs (AMD EPYC).", "DD-RSH-CAM relaxation of the host's own cell in our DFT code (16 atoms): 224 s on 8 vCPUs (Intel Xeon).", "DD-RSH-CAM band edges of the host in our DFT code (16 atoms): 260 s on 8 vCPUs (Intel Xeon).", "HSE06 single point of a reference in our DFT code, 2 runs (2 atoms): 15 to 20 s each on 8 vCPUs (AMD EPYC).", "r²SCAN single point, with a search for lower states, in our DFT code, 2 runs (64 atoms): 57 to 88 s each on 8 vCPUs (AMD EPYC, Intel Xeon).", "r²SCAN single point of a reference in our DFT code, 2 runs (2 atoms): 4 to 9 s each on 8 vCPUs (AMD EPYC)."]}